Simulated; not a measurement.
{"formula": "Ba2WO3F4", "space_group": "Cc", "property": "electronic permittivity and Born charges", "method": {"name": "HSE06 perturbation theory, with the ions held, on the structure from r²SCAN", "program": "dft", "known_error": "In our tests of HSE06 on 19 crystals without moments, the electronic permittivity was typically 2% from the measured one, and at worst 35% too low."}, "notes": ["Those differ slightly, which adds to the error of any difference between the runs, and can by itself fail a check.", "The indices and the reflectance, at normal incidence, hold well below the gap and above the vibrations, and the polarisability is by Clausius and Mossotti's relation. A single permittivity is a mean over directions, and the single index and the reflectance follow from the mean electronic permittivity. The principal indices are listed lowest first, and the birefringence is their spread.", "Tensors have x along a and y in the plane of a and b, and a Born tensor is that of the atom at its site's listed position, with a row for each direction of the field. An element's sites are numbered in the structure's order.", "The structure's stability wasn't tested in HSE06.", "The values leave out spin–orbit coupling.", "The remaining notes are on the crystal's structure and ground state.", "In a wide-gap oxide of Ti, V, Nb, Ta, Mo or W, the gap in r²SCAN is typically 0 to 15% below the measured edge of absorption, by our tests.", "With spin–orbit coupling a gap in r²SCAN is usually too narrow, so it needn't be nearer the real one than the gap without."], "caution": "Some of these results are doubtful; see the notes after them.", "values": {"electronic_permittivity": 2.88, "refractive_index": 1.7, "principal_refractive_indices": [1.653, 1.668, 1.766], "birefringence": 0.113, "reflectance_below_the_gap": 0.067, "electronic_polarisability_Å3_per_formula_unit": 14.5, "electronic_permittivity_tensor": [[2.9, 0, -0.16], [0, 2.73, 0], [-0.16, 0, 3.0]], "born_charges_e": [{"site": "Ba1", "mean": 2.76, "tensor": [[2.66, -0.28, -0.11], [-0.34, 2.85, -0.01], [-0.11, 0.12, 2.76]]}, {"site": "Ba2", "mean": 2.71, "tensor": [[2.72, -0.22, 0.23], [-0.15, 2.77, 0.17], [0.23, 0.04, 2.65]]}, {"site": "W", "mean": 5.84, "tensor": [[6.09, -1.01, -1.56], [-0.13, 4.48, -0.14], [-1.59, 0.77, 6.97]]}, {"site": "O1", "mean": -1.61, "tensor": [[-2.18, 0.33, -0.56], [0.42, -1.21, 0.34], [-0.56, 0.37, -1.45]]}, {"site": "O2", "mean": -1.75, "tensor": [[-1.37, 0.6, -0.28], [0.47, -2.16, 0.64], [-0.3, 0.64, -1.72]]}, {"site": "O3", "mean": -2.57, "tensor": [[-2.62, -0.34, 2.4], [-0.36, -1.17, 0.69], [2.39, 0.68, -3.93]]}, {"site": "F1", "mean": -1.34, "tensor": [[-1.29, -0.11, -0.1], [-0.1, -1.43, -0.01], [-0.13, -0.04, -1.31]]}, {"site": "F2", "mean": -1.35, "tensor": [[-1.78, 0.38, -0.2], [0.35, -1.1, 0.24], [-0.12, 0.33, -1.17]]}, {"site": "F3", "mean": -1.37, "tensor": [[-1.24, 0.07, 0.04], [0.07, -1.27, -0.17], [0.07, -0.15, -1.6]]}, {"site": "F4", "mean": -1.31, "tensor": [[-0.99, -0.23, 0.15], [-0.21, -1.76, -0.5], [0.12, -0.56, -1.18]]}]}, "structure": {"cell": {"a": 11.481, "b": 9.438, "c": 7.186, "beta": 126.06}, "sites": [["Ba", "4a", 0, 0.1181, 0], ["Ba", "4a", 0.2076, 0.3246, 0.6716], ["W", "4a", 0.3827, 0.031, 0.5483], ["O", "4a", 0.0583, 0.4077, 0.1783], ["O", "4a", 0.2833, 0.1835, 0.3929], ["O", "4a", 0.3674, 0.0607, 0.7919], ["F", "4a", 0.0022, 0.1507, 0.3785], ["F", "4a", 0.1886, 0.0834, 0.893], ["F", "4a", 0.32, 0.4628, 0.0567], ["F", "4a", 0.4619, 0.1664, 0.1905]], "relaxed_in": "r²SCAN", "starting_structure": "a calculated one from the Materials Project"}, "ground_state": {"method": "r²SCAN", "program": "dft", "energy_above_hull_meV_per_atom": 0, "magnetic_order": "none"}, "notes_on_the_results": {"notes": ["The field's k-mesh was a little too coarse. So HSE06's response is corrected by two thirds of the change that r²SCAN shows from that mesh to a converged one, since HSE06's electronic permittivity changed by about that share in our tests. Uncorrected, the mean electronic permittivity is 2.86."]}, "run_times": {"this_property": ["HSE06 single point (20 atoms, 2×2×2 k-mesh): 14 s on 16 vCPUs (AMD EPYC).", "HSE06 DFPT permittivity and Born charges with their ground state (20 atoms, 2×2×2 k-mesh): 7.3 min on 16 vCPUs (AMD EPYC).", "r²SCAN DFPT permittivity and Born charges with their ground state (20 atoms, 2×2×2 k-mesh): 58 s on 16 vCPUs (AMD EPYC).", "r²SCAN DFPT permittivity and Born charges with their ground state (20 atoms, 32 k-points, further k-points of its own for the field's response): 19 s on 16 vCPUs (AMD EPYC).", "Together these used 2.4 vCPU-hours."]}}